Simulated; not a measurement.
{"formula": "BaZnF4", "space_group": "Pnma", "property": "Bader charges", "method": {"name": "r²SCAN, with Bader's analysis of the density", "program": "our DFT code", "known_error": "In our tests on over 100 crystals, our DFT code's and VASP's mean charges of an element differed by 0.01 e in the median, and by about 0.3 e at most, in perchlorates, where our DFT code's match a calculation with all the electrons."}, "notes": ["A Bader charge is not an oxidation state: in a salt it's usually smaller, and in an alloy it also counts how the atoms share the space.", "Our own script averages the atoms' charges, and gives any maximum of the density on a bond between two like atoms of a non-metal or metalloid to those atoms.", "The remaining notes are on the crystal's structure and ground state.", "The gap of a halide in r²SCAN is typically 25 to 35% too narrow, by our tests."], "caution": "The crystal's structure or ground state is in some doubt; see the notes after the results.", "values": {"mean_charges_e": {"Ba": 1.74, "Zn": 1.5, "F": -0.81}, "mean_basin_volumes_Å3": {"Ba": 23.5, "Zn": 8.6, "F": 14.1}}, "structure": {"cell": {"a": 5.762, "b": 4.24, "c": 14.495}, "sites": [["Ba", "4c", 0.2506, 0.25, 0.1029], ["Zn", "4c", 0.2178, 0.25, 0.8394], ["F", "4c", -0.0167, 0.25, 0.5732], ["F", "4c", 0.0071, 0.25, 0.9455], ["F", "4c", 0.2867, 0.25, 0.3306], ["F", "4c", 0.3947, 0.25, 0.7246]], "relaxed_in": "r²SCAN", "starting_structure": "a calculated one from the Alexandria database"}, "ground_state": {"method": "r²SCAN", "program": "our DFT code", "energy_above_hull_meV_per_atom": 8, "magnetic_order": "none"}, "notes_on_the_results": {"notes": ["The remaining notes are on the crystal's structure and ground state.", "The crystal's relaxation moved far from the starting structure.", "Another structure of this formula, a measured one (COD 2104455) in space group Cmc2_1, lies 6 meV per atom below the crystal."]}, "run_times": {"this_property": ["Our DFT code, r²SCAN single point with Bader charges (24 atoms, 112 k-points): 12 s on 16 vCPUs (AMD EPYC)."]}}